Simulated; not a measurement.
{"series": "Loss of X from Hf(CF3)X3 as a radical, in the gas", "what_changes": "the ligand X", "about": "These values are gathered from the members' own records, and the series may have further members that aren't given here. A pair of members is compared in the methods that have both. The methods disagree on it if two put it in opposite orders, each by more than any stated margin, and it's otherwise too close to tell if one is within that margin. Signs are counted likewise. A percentage is null where the mean size is within the margin. Agreement between methods doesn't show that they're right.", "quantities": [{"quantity": "the reaction's enthalpy at 298 K, in kJ/mol", "methods_and_checks": ["Single points, in Gaussian bases, on PBE0-D3(BJ) structures, with shared vibrational and spin–orbit terms. CCSD(T) is in a triple-zeta basis, with MP2's correction to quadruple zeta. A member may never have been made. The check that follows covers only the members that are marked as within it. On 30 measured transition metals' bond enthalpies (nearly all to F, Cl or methyl, and none of them to Zr or Hf), ωB97M-V is off by a mean of 18 kJ/mol (4.8%), and passes the marks that were set beforehand."], "members": [{"member": "Hf(CF3)Cl3 (X = Cl)", "note": "By the learned potential, Hf(CF3)Cl2 has a rearranged form, with 1 C–F bond broken, that is about 222 kJ/mol lower. The values are for the intact form.", "ωB97M-V": 521.2, "PBE0-D3(BJ)": 516.7, "r²SCAN-D4": 523.8, "ωB97M(2)": 521.1, "CCSD(T)": 520.0}, {"member": "Hf(CF3)(NMe2)3 (X = NMe2, dimethylamido)", "note": "By the learned potential, Hf(CF3)(NMe2)2 has a rearranged form, with 1 C–F bond broken, that is about 207 kJ/mol lower. The values are for the intact form.", "ωB97M-V": 418.4, "PBE0-D3(BJ)": 402.0, "r²SCAN-D4": 387.4, "ωB97M(2)": 426.5, "CCSD(T)": 425.8}, {"member": "Hf(CF3)(OMe)3 (X = OMe, methoxo)", "note": "By the learned potential, Hf(CF3)(OMe)2 has a rearranged form, with 1 C–F bond broken, that is about 193 kJ/mol lower. The values are for the intact form.", "ωB97M-V": 517.8, "PBE0-D3(BJ)": 498.8, "r²SCAN-D4": 497.9, "ωB97M(2)": 523.7, "CCSD(T)": 535.0}], "agreement": {"margin": 4.0, "all methods": {"on_each_member's_sign": {"agree": 3, "disagree": 0}, "on_each_pair's_order": {"agree": 2, "disagree": 1}}, "PBE0-D3(BJ) against ωB97M-V": {"on_each_member's_sign": {"agree": 3, "disagree": 0}, "on_each_pair's_order": {"agree": 2, "disagree": 0, "too_close_to_tell": 1}, "mean_difference": -13.3, "mean_absolute_difference_as_percent_of_the_mean_size": 2.7, "mean_absolute_difference_in_changes_between_members_as_percent_of_their_mean_size": 14.1}, "r²SCAN-D4 against ωB97M-V": {"on_each_member's_sign": {"agree": 3, "disagree": 0}, "on_each_pair's_order": {"agree": 2, "disagree": 0, "too_close_to_tell": 1}, "mean_difference": -16.1, "mean_absolute_difference_as_percent_of_the_mean_size": 3.7, "mean_absolute_difference_in_changes_between_members_as_percent_of_their_mean_size": 32.7}, "ωB97M(2) against ωB97M-V": {"on_each_member's_sign": {"agree": 3, "disagree": 0}, "on_each_pair's_order": {"agree": 2, "disagree": 0, "too_close_to_tell": 1}, "mean_difference": 4.63, "mean_absolute_difference_as_percent_of_the_mean_size": 1.0, "mean_absolute_difference_in_changes_between_members_as_percent_of_their_mean_size": 8.0}, "CCSD(T) against ωB97M-V": {"on_each_member's_sign": {"agree": 3, "disagree": 0}, "on_each_pair's_order": {"agree": 2, "disagree": 0, "too_close_to_tell": 1}, "mean_difference": 7.8, "mean_absolute_difference_as_percent_of_the_mean_size": 1.8, "mean_absolute_difference_in_changes_between_members_as_percent_of_their_mean_size": 17.9}}}, {"quantity": "the length of the bond that breaks, in Å", "methods_and_checks": ["Relaxed in PBE0-D3(BJ), in the DFT code. On 33 measured gas-phase bond lengths, PBE0-D3(BJ) is off by a mean of 0.009 Å (0.5%), and passes the marks that were set beforehand."], "members": [{"member": "Hf(CF3)Cl3 (X = Cl)", "PBE0-D3(BJ)": 2.295}, {"member": "Hf(CF3)(NMe2)3 (X = NMe2, dimethylamido)", "PBE0-D3(BJ)": 2.009}, {"member": "Hf(CF3)(OMe)3 (X = OMe, methoxo)", "PBE0-D3(BJ)": 1.898}]}]}